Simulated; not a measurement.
{"formula": "NiGeIrO6", "space_group": "P-31c", "property": "electronic permittivity and Born charges", "method": {"name": "HSE06 perturbation theory, with the ions held, on the structure from r²SCAN+U (U = 2.4 eV on Ni), in its magnetic order and averaged over that order's domains", "program": "dft", "known_error": "In our tests of HSE06 on 15 magnetic insulators, beside four in which it gave no value or didn't finish, the electronic permittivity was typically 6% from the measured one, and no crystal's mean error was much over 10%, except in two compounds of Eu, whose values were 20 and 51% too high, but no tested crystal had a moment on a 4d or 5d metal."}, "notes": ["The indices and the reflectance, at normal incidence, hold well below the gap and above the vibrations, and the polarisability is by Clausius and Mossotti's relation. A single permittivity is a mean over directions, and the single index and the reflectance follow from the mean electronic permittivity. The principal indices are listed lowest first, and the birefringence is their spread.", "Tensors have x along a and y in the plane of a and b, and a Born tensor is that of the atom at its site's listed position, with a row for each direction of the field.", "The structure's stability wasn't tested in HSE06.", "The values leave out spin–orbit coupling.", "The remaining notes are on the crystal's structure and ground state.", "The magnetic orders were compared without spin–orbit coupling, which is strong on Ir, and can change which is lowest.", "r²SCAN+U can choose the wrong magnetic order, or give one to a crystal that really has none."], "caution": "Some of these results are doubtful; see the notes after them.", "values": {"electronic_permittivity": 8.64, "refractive_index": 2.94, "principal_refractive_indices": [2.641, 3.078, 3.078], "birefringence": 0.437, "reflectance_below_the_gap": 0.242, "electronic_polarisability_Å3_per_formula_unit": 15.9, "electronic_permittivity_tensor": [[9.47, 0, 0], [0, 9.47, 0], [0, 0, 6.97]], "born_charges_e": [{"site": "Ni", "mean": 2.63, "tensor": [[2.15, -0.88, 0], [0.88, 2.15, 0], [0, 0, 3.59]]}, {"site": "Ge", "mean": 4.45, "tensor": [[6.59, 0, 0], [0, 6.59, 0], [0, 0, 0.16]]}, {"site": "Ir", "mean": 7.13, "tensor": [[7.69, 0, 0], [0, 7.69, 0], [0, 0, 6.01]]}, {"site": "O", "mean": -2.37, "tensor": [[-3.49, -0.65, 0.76], [-0.94, -1.99, 0.11], [1.23, -0.13, -1.63]]}]}, "structure": {"cell": {"a": 4.97, "c": 8.664}, "sites": [["Ni", "2b", 0, 0, 0], ["Ge", "2c", "1/3", "2/3", 0.25], ["Ir", "2d", "2/3", "1/3", 0.25], ["O", "12i", 0.0059, 0.3547, 0.1323]], "relaxed_in": "r²SCAN+U (U = 2.4 eV on Ni)", "starting_structure": "a calculated one from the Alexandria database"}, "ground_state": {"method": "r²SCAN+U", "program": "dft", "energy_above_hull_meV_per_atom": 89, "magnetic_order": "antiferromagnetic"}, "notes_on_the_results": {"notes": ["Where the gap without exact exchange is narrow or closed, as it is here, HSE06's electronic permittivity can be far off.", "The remaining notes are on the crystal's structure and ground state.", "The ground state's band edges weren't searched for again with spin–orbit coupling, so its gap with that may be too wide.", "The crystal has moments on Ir, which has no U, and in our tests on such compounds the gap in r²SCAN+U was typically a third of HSE06's."]}, "run_times": {"this_property": ["HSE06 single point (36 atoms, 24 k-points, spin-polarised): 16 min on 16 vCPUs (Intel Xeon).", "HSE06 DFPT permittivity and Born charges with their ground state (36 atoms, 24 k-points, further k-points of its own for the field's response, spin-polarised): 25 min on 32 vCPUs (Intel Xeon).", "Together these used 18 vCPU-hours."]}}